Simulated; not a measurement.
{"material": "amorphous SiO₂/largely crystalline HfO₂ with an oxide layer of 50% Ba and 50% Sr", "family": "dipole layers between amorphous silica and largely crystalline hafnia", "design": {"dopant": "Ba", "codopant": "Sr", "share": 50}, "added_cations_1e14_per_cm2": {"Ba": 3.63, "Sr": 3.63}, "method": "Learned potentials made this structure. NEP89 quenched the two films, and PET-MAD relaxed them, and then, with every mass set to 25 u, melted the middle of the stack at 5000 K, held it at 3200 K for 4.5 ps, cooled it to 1400 K in 9 ps and then to 100 K, and relaxed it. r²SCAN at 500 eV (PAW, Γ point, dipole correction) then relaxed it for up to 12 steps, towards 0.12 eV/Å. Atoms tagged 0 stayed where the potentials put them, and those tagged 2 moved as one body. The undoped stacks' and crystalline oxides' values were calculated beforehand in the DFT code, with the same PAW files. A threshold shift is the vacuum step of a blank, which is the same stack with a layer of HfO₂, less this stack's.", "check_against_measurements": "This method missed its check: for six elements, differences between mean shifts were 0.32 V off, where 0.25 was allowed and predicting no change gives 0.44. That supports a large change's direction, and not its size. The other quantities are unchecked. No measured shift was compared for Ba. Measured with Sr alone, in other stacks: the most negative of five caps of unknown dose (Kirsch et al., Applied Physics Letters, 2008), whose shifts were 0.25 to 0.6 V in size (Sivasubramani et al., VLSI Symposium 2007).", "limits": "There is no silicon channel, gate metal or fixed charge, and the layer was put at the interface by hand. The potentials have no explicit long-range electrostatics. PET-MAD's energies favour large dipoles more than r²SCAN's do, so it probably exaggerates differences between layers. The slab's free faces can set its gap. The melt's height is fixed by an assumed volume for each oxide, which the added thickness mostly repeats.", "note": "This is one small glass. Its step scatters from glass to glass by 0.6 to 1.2 V, depending on the layer, so only the mean of many is a prediction. A state's shares are as the DFT code divides it among the atoms, and another division would give other shares.", "zero_of_the_shifts": "The blank only adds HfO₂ to HfO₂, which should shift nothing, yet its vacuum step lies 0.26 ± 0.05 V from that of the stack with no layer, for an unknown cause. So the zero of these shifts is unsure by about that much, and those from the blank were mostly more negative than the measured ones.", "threshold_shift_of_all_cells_V": {"mean": -1.174, "standard_error": 0.09, "cells": 127, "mean_from_the_stack_with_no_layer": -0.912}, "r2SCAN": {"vacuum_step_hafnia_less_silica_eV": 0.875, "slab_gap_eV": 3.382, "highest_filled_state_shares": {"Si": 0.0, "O": 0.95, "Hf": 0.04, "Sr": 0.0, "Ba": 0.0}, "lowest_empty_state_shares": {"Si": 0.17, "O": 0.66, "Hf": 0.01, "Sr": 0.07, "Ba": 0.1}, "threshold_shift_V": -2.247, "largest_force_left_eV_per_angstrom": 0.145, "dopants": {"Ba": {"effective_coordination_number": 4.72, "oxygen_bond_angstrom": 2.655, "share_of_its_oxygens_on_Si": 0.61, "share_of_its_oxygens_on_Hf": 0.44}, "Sr": {"effective_coordination_number": 4.83, "oxygen_bond_angstrom": 2.498, "share_of_its_oxygens_on_Si": 0.41, "share_of_its_oxygens_on_Hf": 0.71}}, "Si_O_Si_bridges": 44, "oxygens_on_one_Si": 8, "O_O_bonds": 0}, "structure_from_the_learned_potentials": {"cell_angstrom": [10.5, 10.5, 29.0], "elements": "Si Si Si O Si O Si O O O O Si Si Si Si O O Si O Si Si O O Si O Si O O Si O O Si O Si O Si Si O Si Si Si O O O O O O O O Si O O O O Si O O O O O O O O O O O O O O O O O O Hf Hf O O O O O O O O O Hf O O O O O O O O Hf O O O Hf O Hf O O Hf O Hf Hf Hf O O O Hf O O Hf Hf O O Hf O O Hf Hf O O O Hf Hf O O Hf Hf O Hf O O O O Hf Hf O O Hf O O O O Sr O Ba Sr O O O Ba Sr Ba O Sr Ba O", "tags": "1011110001110111010111011010011010000100011100000101010010010000010101112111121121112221222121112212112211222222221122221121211112112121121212211111111111111111", "positions_angstrom": [[2.722, 6.306, 11.385], [4.583, 10.281, 6.071], [5.584, 6.049, 11.132], [4.421, 10.318, 18.222], [1.44, 6.627, 15.628], [8.186, 3.903, 10.104], [7.96, 3.932, 8.456], [3.571, 0.845, 5.313], [2.392, 4.998, 7.575], [9.735, 5.392, 12.268], [5.857, 6.841, 9.689], [9.04, 8.899, 11.651], [2.43, 1.911, 5.83], [3.02, 1.224, 11.499], [4.284, 3.31, 10.152], [9.118, 2.461, 12.234], [4.439, 0.126, 7.674], [1.638, 3.656, 10.966], [9.932, 1.533, 7.329], [9.37, 4.846, 10.766], [8.594, 1.219, 11.339], [4.229, 6.746, 11.87], [4.771, 2.489, 8.851], [0.087, 6.702, 12.828], [5.165, 4.55, 10.566], [3.667, 1.329, 8.475], [3.004, 6.406, 9.777], [2.744, 3.464, 5.402], [8.448, 7.494, 6.628], [6.99, 1.128, 11.441], [9.654, 8.011, 12.873], [3.612, 7.319, 6.358], [0.412, 6.341, 14.328], [7.721, 10.218, 5.889], [0.664, 5.128, 5.709], [2.115, 6.365, 8.406], [6.062, 6.389, 8.096], [1.668, 2.197, 11.718], [2.249, 4.91, 5.95], [8.604, 1.15, 8.183], [9.87, 1.815, 5.725], [2.723, 3.537, 9.772], [2.352, 4.782, 11.911], [8.918, 6.223, 10.02], [9.361, 3.34, 5.388], [0.924, 1.578, 5.26], [7.606, 2.42, 7.998], [9.434, 7.773, 7.905], [8.337, 8.736, 5.587], [9.87, 7.335, 9.352], [4.711, 6.505, 7.236], [3.103, 0.713, 9.895], [7.852, 10.403, 7.502], [9.82, 6.797, 18.145], [9.651, 4.77, 6.131], [9.295, 4.494, 7.704], [0.689, 6.486, 9.072], [6.132, 10.405, 5.544], [3.072, 6.178, 5.302], [9.382, 10.446, 12.1], [4.128, 8.732, 5.772], [7.008, 7.414, 7.321], [8.808, 6.131, 5.797], [6.715, 4.896, 8.086], [2.352, 7.602, 7.367], [2.969, 6.397, 15.178], [8.712, 0.802, 5.146], [9.986, 8.594, 10.334], [2.51, 1.845, 7.457], [9.001, 0.998, 9.74], [6.593, 5.786, 12.31], [0.239, 4.07, 10.34], [8.673, 1.629, 23.781], [3.253, 6.873, 19.732], [8.635, 10.227, 19.675], [1.886, 6.805, 18.258], [6.973, 3.143, 18.494], [8.642, 3.38, 21.826], [1.976, 1.583, 19.81], [2.042, 1.782, 15.748], [0.988, 8.615, 23.854], [4.557, 8.58, 20.18], [4.602, 6.884, 18.181], [9.68, 3.724, 18.009], [4.797, 5.118, 22.311], [8.676, 8.622, 23.79], [8.64, 10.369, 21.834], [4.391, 3.466, 18.169], [5.917, 3.371, 22.014], [3.427, 1.622, 23.793], [8.645, 6.88, 21.825], [7.051, 0.312, 18.541], [0.672, 6.874, 22.025], [3.08, 3.279, 19.734], [4.566, 1.651, 20.144], [7.354, 5.172, 19.872], [3.428, 8.613, 23.781], [7.386, 6.871, 23.407], [2.022, 8.694, 19.797], [10.053, 5.126, 22.312], [9.845, 1.504, 15.944], [0.936, 5.29, 16.428], [7.381, 3.375, 23.407], [3.393, 6.851, 21.833], [8.452, 6.895, 19.655], [3.055, 10.414, 19.708], [10.053, 8.621, 22.324], [3.387, 10.374, 21.836], [3.388, 3.362, 21.827], [3.426, 5.109, 23.787], [10.053, 1.623, 22.319], [0.986, 1.624, 23.849], [0.983, 5.123, 23.845], [7.384, 10.373, 23.415], [5.809, 8.568, 18.394], [9.867, 5.132, 20.191], [0.665, 3.373, 22.028], [2.137, 10.369, 23.424], [6.237, 8.619, 23.838], [0.666, 10.37, 22.041], [8.584, 3.486, 19.666], [5.858, 5.124, 18.41], [6.232, 5.122, 23.836], [4.28, 2.335, 11.486], [8.673, 5.13, 23.778], [0.709, 5.134, 18.527], [5.576, 1.69, 18.214], [7.129, 6.831, 18.016], [9.397, 1.615, 20.087], [2.136, 6.865, 23.418], [0.675, 8.55, 18.212], [1.044, 8.107, 16.173], [4.796, 1.623, 22.316], [9.875, 8.577, 20.152], [6.234, 1.628, 23.84], [9.596, 9.923, 17.936], [7.318, 8.607, 19.81], [4.804, 8.617, 22.314], [0.795, 1.647, 17.301], [5.912, 10.372, 22.03], [1.731, 10.369, 17.791], [2.137, 3.369, 23.415], [5.918, 6.867, 22.016], [2.083, 5.048, 20.023], [1.435, 7.103, 11.953], [5.521, 1.486, 16.26], [7.838, 0.13, 16.287], [3.15, 0.125, 12.589], [5.381, 6.932, 14.964], [3.669, 10.39, 15.959], [7.509, 8.652, 11.426], [5.951, 8.938, 16.406], [5.953, 4.964, 16.34], [8.721, 5.33, 16.222], [3.257, 3.962, 16.113], [5.56, 9.668, 10.628], [1.766, 3.381, 18.028], [0.403, 1.285, 13.83], [6.656, 3.231, 12.808], [4.604, 5.163, 20.156]]}, "structure_after_r2SCAN": {"cell_angstrom": [10.5, 10.5, 29.0], "elements": "Si Si Si O Si O Si O O O O Si Si Si Si O O Si O Si Si O O Si O Si O O Si O O Si O Si O Si Si O Si Si Si O O O O O O O O Si O O O O Si O O O O O O O O O O O O O O O O O O Hf Hf O O O O O O O O O Hf O O O O O O O O Hf O O O Hf O Hf O O Hf O Hf Hf Hf O O O Hf O O Hf Hf O O Hf O O Hf Hf O O O Hf Hf O O Hf Hf O Hf O O O O Hf Hf O O Hf O O O O Sr O Ba Sr O O O Ba Sr Ba O Sr Ba O", "tags": "1011110001110111010111011010011010000100011100000101010010010000010101112111121121112221222121112212112211222222221122221121211112112121121212211111111111111111", "positions_angstrom": [[2.816, 6.318, 11.353], [4.583, 10.281, 6.071], [5.679, 5.979, 11.069], [4.838, 9.949, 17.536], [1.976, 6.3, 15.177], [8.185, 3.838, 10.079], [7.96, 3.932, 8.456], [3.571, 0.845, 5.313], [2.392, 4.998, 7.575], [9.782, 5.451, 12.209], [5.935, 6.874, 9.669], [8.965, 8.841, 11.724], [2.43, 1.911, 5.83], [3.076, 1.251, 11.465], [4.292, 3.324, 10.137], [9.094, 2.43, 12.23], [4.439, 0.126, 7.674], [1.644, 3.666, 10.915], [9.932, 1.533, 7.329], [9.323, 4.788, 10.78], [8.521, 1.213, 11.341], [4.344, 6.74, 11.798], [4.771, 2.489, 8.851], [0.201, 6.732, 12.724], [5.107, 4.624, 10.378], [3.667, 1.329, 8.475], [3.042, 6.434, 9.734], [2.744, 3.464, 5.402], [8.448, 7.494, 6.628], [6.935, 1.035, 11.466], [9.752, 8.029, 12.909], [3.612, 7.319, 6.358], [0.636, 6.268, 14.155], [7.721, 10.218, 5.889], [0.664, 5.128, 5.709], [2.115, 6.365, 8.406], [6.062, 6.389, 8.096], [1.714, 2.2, 11.663], [2.249, 4.91, 5.95], [8.604, 1.15, 8.183], [9.87, 1.815, 5.725], [2.724, 3.516, 9.727], [2.363, 4.808, 11.831], [8.884, 6.14, 9.955], [9.361, 3.34, 5.388], [0.924, 1.578, 5.26], [7.606, 2.42, 7.998], [9.434, 7.773, 7.905], [8.337, 8.736, 5.587], [9.829, 7.282, 9.353], [4.711, 6.505, 7.236], [3.128, 0.698, 9.884], [7.852, 10.403, 7.502], [10.334, 6.389, 17.498], [9.651, 4.77, 6.131], [9.295, 4.494, 7.704], [0.693, 6.497, 9.084], [6.132, 10.405, 5.544], [3.072, 6.178, 5.302], [9.293, 10.405, 12.087], [4.128, 8.732, 5.772], [7.008, 7.414, 7.321], [8.808, 6.131, 5.797], [6.715, 4.896, 8.086], [2.352, 7.602, 7.367], [3.36, 5.924, 14.469], [8.712, 0.802, 5.146], [9.836, 8.528, 10.358], [2.51, 1.845, 7.457], [8.962, 0.977, 9.742], [6.715, 5.575, 12.17], [0.212, 4.03, 10.342], [9.249, 1.211, 23.124], [3.803, 6.465, 19.09], [9.11, 9.793, 18.998], [2.381, 6.405, 17.676], [7.462, 2.666, 17.884], [9.219, 2.962, 21.169], [2.509, 1.228, 19.352], [2.239, 1.405, 15.321], [1.564, 8.197, 23.197], [5.108, 8.169, 19.505], [5.105, 6.447, 17.481], [10.225, 3.28, 17.416], [5.373, 4.699, 21.654], [9.252, 8.203, 23.133], [9.216, 9.95, 21.177], [4.88, 3.047, 17.472], [6.493, 2.952, 21.357], [4.003, 1.204, 23.136], [9.222, 6.461, 21.168], [7.486, -0.171, 17.858], [1.249, 6.456, 21.368], [3.632, 2.886, 19.122], [5.122, 1.242, 19.456], [7.877, 4.749, 19.171], [4.004, 8.194, 23.124], [7.963, 6.452, 22.75], [2.577, 8.276, 19.221], [10.629, 4.707, 21.655], [10.061, 1.213, 15.601], [1.487, 4.892, 15.887], [7.957, 2.957, 22.75], [3.97, 6.433, 21.176], [8.963, 6.477, 18.998], [3.544, 10.053, 19.104], [10.629, 8.202, 21.667], [3.963, 9.956, 21.179], [3.964, 2.944, 21.17], [4.003, 4.69, 23.13], [10.63, 1.205, 21.662], [1.562, 1.205, 23.192], [1.56, 4.705, 23.188], [7.96, 9.954, 22.758], [6.318, 8.182, 17.779], [10.366, 4.719, 19.554], [1.241, 2.955, 21.371], [2.714, 9.95, 22.767], [6.814, 8.2, 23.181], [1.242, 9.952, 21.384], [9.075, 3.052, 19.034], [6.374, 4.679, 17.748], [6.808, 4.703, 23.179], [4.296, 2.381, 11.49], [9.25, 4.711, 23.12], [1.23, 4.742, 17.985], [6.04, 1.256, 17.495], [7.618, 6.42, 17.345], [9.955, 1.174, 19.294], [2.712, 6.447, 22.76], [1.191, 8.17, 17.701], [1.887, 7.854, 15.685], [5.372, 1.204, 21.66], [10.407, 8.178, 19.497], [6.81, 1.21, 23.183], [10.018, 9.408, 17.263], [7.836, 8.17, 19.182], [5.38, 8.198, 21.657], [1.035, 1.337, 16.941], [6.488, 9.954, 21.373], [2.081, 10.063, 17.386], [2.713, 2.951, 22.758], [6.495, 6.449, 21.359], [2.635, 4.665, 19.438], [1.529, 7.18, 11.843], [5.975, 1.16, 15.487], [8.297, -0.449, 15.58], [3.206, 0.104, 12.513], [5.795, 6.572, 14.543], [3.748, 9.939, 15.406], [7.43, 8.529, 11.68], [6.395, 8.571, 15.8], [6.538, 4.412, 15.64], [9.259, 4.862, 15.602], [3.503, 3.508, 15.546], [5.502, 9.592, 10.754], [2.232, 2.97, 17.522], [0.579, 1.023, 13.561], [6.638, 2.798, 13.5], [5.163, 4.729, 19.48]]}, "run_times": ["melt and quench of 2 cells with the learned potential PET-MAD, 64 runs (160 atoms): 2,020 to 5,320 s each on 4 vCPUs (AMD EPYC, Intel Xeon).", "r²SCAN relaxation, 127 runs (160 atoms): 115 to 1,219 s each on 16 vCPUs (AMD EPYC, Intel Xeon).", "HSE06 single point, 4 runs (160 atoms): 393 to 486 s each on 16 vCPUs (AMD EPYC)."]}